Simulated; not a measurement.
{"formula": "MgCoZn", "space_group": "Imma", "property": "magnetic moments under pressure", "method": {"name": "r²SCAN, from cells of slightly less and more volume with the shape and atoms relaxed, at 0 K", "program": "dft", "known_error": "In our tests of r²SCAN on three strongly magnetic metals, the net moment's fall with pressure was within 12% of the measured one in two of them, but three times too small in YFe₂, and in 29 crystals whose d ln m/d ln V was 1 or more, another meta-GGA found no magnetic order in half, and typically differed by a factor of two in the rest."}, "notes": ["The remaining notes are on the crystal's structure and ground state.", "r²SCAN can give a metal moments that are too large, or that the real one lacks, and can choose the wrong order."], "caution": "The crystal's structure or ground state is in some doubt; see the notes after the results.", "values": {"log_moment_slope_with_log_volume": 1.0, "hydrostatic_bulk_modulus_GPa": 94.0}, "structure": {"cell": {"a": 4.919, "b": 5.04, "c": 6.987}, "sites": [["Mg", "4e", 0, 0.25, 0.6165], ["Co", "4c", 0.25, 0.25, 0.25], ["Zn", "4a", 0, 0, 0]], "relaxed_in": "r²SCAN", "starting_structure": "a calculated one from the Materials Project"}, "ground_state": {"method": "r²SCAN", "program": "dft", "energy_above_hull_meV_per_atom": 0, "magnetic_order": "antiferromagnetic"}, "notes_on_the_results": {"notes": ["With 2% less and more volume (steps of 0.02 in ln V), and the shape and atoms relaxed, in the same magnetic order, the pressure changes by +1.98 and −1.78 GPa, which is a bulk modulus of 94.0 GPa. Each 1% of volume changes a by 0.34%, b by 0.44% and c by 0.22%.", "The integral of the spin density's size, which is 0.63 μB per atom, changes by −2.01% when squeezed and by +1.98% when stretched, so d ln m/d ln V is 1.00.", "The remaining notes are on the crystal's structure and ground state.", "In its magnetic order, a distortion shifts atoms by up to 0.02 Å, which is averaged out in the structure that is given."]}, "run_times": {"this_property": ["r²SCAN relaxation in a fixed cell, 6 runs (24 atoms, 270 k-points, spin-polarised): from 50 s (2 steps) to 76 s (5 steps) on 16 vCPUs (AMD EPYC), summing to 6.1 min."]}}